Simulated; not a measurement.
{"formula": "Ga2V4O9", "space_group": "C2/c", "property": "Bader charges", "method": {"name": "r²SCAN+U (U = 1 eV on V), with Bader's analysis of the density", "program": "our DFT code", "known_error": "In our tests on over 100 crystals, our DFT code's and VASP's mean charges of an element differed by 0.01 e in the median, and by about 0.3 e at most, in perchlorates, where our DFT code's match a calculation with all the electrons."}, "notes": ["A Bader charge is not an oxidation state: in a salt it's usually smaller, and in an alloy it also counts how the atoms share the space.", "Our own script averages the atoms' charges, and gives any maximum of the density on a bond between two like atoms of a non-metal or metalloid to those atoms.", "The remaining notes are on the crystal's structure and ground state.", "In our tests on oxides, the gap in r²SCAN with a U missed measured ones by 0.5 eV on average, and was about as often too wide as too narrow.", "r²SCAN+U can choose the wrong magnetic order, or give one to a crystal that really has none.", "With a U, an order of the d orbitals can distort a crystal far more than it really does."], "structure": {"cell": {"a": 8.75, "b": 5.021, "c": 13.68, "beta": 90.66}, "sites": [["Ga", "8f", 0.0005, 0.0048, 0.1468], ["V", "8f", 0.1652, 0.4918, 0.8135], ["V", "8f", 0.1646, 0.4995, 0.517], ["O", "4e", 0, 0.3004, 0.25], ["O", "8f", 0.0105, 0.3384, 0.9156], ["O", "8f", 0.1514, 0.1473, 0.7529], ["O", "8f", 0.1656, 0.2014, 0.4157], ["O", "8f", 0.179, 0.1506, 0.0842]], "relaxed_in": "r²SCAN+U (U = 1 eV on V)", "starting_structure": "a calculated one from the Alexandria database"}, "values": {"mean_charges_e": {"Ga": 1.99, "V": 1.95, "O": -1.31}, "mean_basin_volumes_Å3": {"Ga": 7.1, "V": 7.9, "O": 11.6}}, "ground_state": {"method": "r²SCAN+U", "program": "our DFT code", "energy_above_hull_meV_per_atom": 34, "magnetic_order": "antiferromagnetic"}, "notes_on_the_results": {"notes": ["The remaining notes are on the crystal's structure and ground state.", "The crystal's relaxation began in space group P-3c1 with 30 atoms in the primitive cell, and didn't keep that symmetry.", "Against the structure on which the magnetic orders were first compared, the lowest one's relaxation shifts atoms by up to 0.05 Å."]}, "run_times": {"this_property": ["Our DFT code, r²SCAN+U single point with Bader charges (60 atoms, 72 k-points, spin-polarised): 1.8 min on 16 vCPUs (AMD EPYC)."]}}